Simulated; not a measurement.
{"formula": "PbTe", "space_group": "Fm-3m", "property": "point defect", "of": {"defect": "Sb on Te's site"}, "method": {"name": "r²SCAN+rVV10 supercell at one k-point, searched from several starting structures in PBEsol, corrected for its size, and set against HSE06's band edges", "program": "VASP 6.6.1, with our DFT code for the band edges and the permittivity, and pydefect 0.10.1 for the correction", "known_error": "Twenty-four acceptors' levels were 0.26 eV from measured ones on average, and mostly too deep; formation energies were 0.5 eV off for Schottky and Frenkel pairs, nearly all in halides, and a like calculation of neutral oxygen vacancies was 0.8 eV off."}, "notes": ["Charges from +1 to −1 were calculated, in a supercell of 54 atoms whose images lie 13.8 Å apart. There, at one mean-value k-point, away from Γ, VASP relaxed seven defect structures with PBEsol, and then, with r²SCAN+rVV10, the best at each charge that the defect held. A relaxation stops, often at its first step in the second functional, once it is predicted to gain under 4 meV more in the first or 8 meV in the second, and that gain is counted. One that runs out of steps may have up to 50 meV left. The size correction (after Kumagai and Oba) uses a static permittivity of over 200.", "Only the nearest neighbours are listed, so longer bonds may be left out.", "The remaining notes are on the crystal's structure and ground state.", "The ground state's two gaps alone don't show whether spin–orbit coupling has inverted the bands.", "Without spin–orbit coupling, the gap in r²SCAN+rVV10 of a compound of Pb, Bi or Po can be far wider than the real one, as it is in PbTe and Bi₂Te₃.", "With spin–orbit coupling a gap in r²SCAN+rVV10 is usually too narrow, unless the bands are inverted, so it needn't be nearer the real one than the gap without."], "structure": {"cell": {"a": 6.49}, "sites": [["Pb", "4a", 0, 0, 0], ["Te", "4b", 0.5, 0.5, 0.5]], "relaxed_in": "r²SCAN+rVV10", "starting_structure": "a calculated one from the Materials Project"}, "values": {"host_band_gap_eV": 1.15, "stable_charges": [0, -1], "transition_levels": [{"charges": "0/-1", "above_valence_band_eV": 0.0, "below_conduction_band_eV": 1.15, "kind": "shallow acceptor"}], "formation_energy_with_fermi_level_at_valence_band_top_eV": {"+1": 1.1, "0": 0.7, "-1": 0.7}, "formation_energy_with_fermi_level_in_mid_gap_eV": 0.13, "growth_for_these_energies": {"favours_the_defect": "most", "chemical_potentials_from_elements_at_0_K_eV": {"Sb": 0.0, "Te": -0.91}, "in_equilibrium_with": ["elemental Sb", "solid Pb₃Sb₂ from Alexandria"]}}, "ground_state": {"method": "r²SCAN+rVV10", "program": "our DFT code", "energy_above_hull_meV_per_atom": 0, "magnetic_order": "none"}, "repeats": [{"of": "the study of a defect", "report": ["With r²SCAN+rVV10, our DFT code recomputed the charge states that are stable or nearly so, on VASP's structures, with its own PAW files and elemental energies. The conditions of growth, the permittivity and HSE06's shift of the band edges weren't recomputed. Our DFT code's orbitals weren't examined, so VASP's runs decide which states count, and which of them move with a band edge. VASP's values are in brackets. Counting from the valence-band top, it has (0/−1) shallow, under 0.01 eV from the valence-band top by a hydrogen-like model (shallow, under 0.01 eV from the valence-band top by a hydrogen-like model). The defect's formation energy in mid-gap is 0.12 eV (0.13 eV). A shallow level comes from our DFT code's own mass, but the search for a deeper state wasn't repeated.", "VASP finds no donor level, and the states that our DFT code repeated give none. A shallow level is a hydrogen-like estimate from our DFT code's own mass, and the search for a deeper state wasn't repeated."], "run_times": {"this_calculation": ["Our DFT code, r²SCAN+rVV10 single point, 2 runs (54 atoms, 1 k-point): 15 s and 47 s (charged cell) on 4 vCPUs (AMD EPYC).", "pydefect, finite-size charge corrections: 2 s on 4 vCPUs (AMD EPYC).", "Our DFT code, r²SCAN+rVV10 single point with band energies, 2 runs (2 atoms, 7×7×7 k-mesh): 4 s (bands at 26 k-points) and 5 s (bands at 4 k-points) on 4 vCPUs (AMD EPYC).", "Together these used 4.9 vCPU-minutes."]}}], "notes_on_the_results": {"notes": ["Aligned by the mean electrostatic potential, HSE06's valence-band top lies 0.13 eV below r²SCAN+rVV10's, and its conduction-band bottom 0.01 eV above r²SCAN+rVV10's, whose gap is 1.02 eV with the supercell's settings. These values leave out spin–orbit coupling, which narrows the ground state's gap by 0.93 eV. Unless it is said below, a deep level stays put while those edges move, so its depth changes by that edge's shift.", "The level (0/−1) is shallow: no deeper state of its hole was found by a search that began in PBEsol, and a hydrogen-like model with a calculated band mass of 0.15 free-electron masses binds it by under 0.01 eV. No positive state was found to be stable in the gap (though the crossing (+1/−1) lies only 0.20 eV inside the valence band).", "At a charge of −1, it has 6 Pb at 3.14 Å, where Te had 6 Pb at 3.25 Å.", "At a charge of +1 it or the atoms near it can rearrange, but the best such structure that was found misses being stable by 0.40 eV where it comes nearest: it has 1 Te at 2.98 Å and 4 Pb at 3.14 to 3.23 Å, where Te had 6 Pb at 3.25 Å (of which 2 Pb are now 3.66 to 3.88 Å away), and lies 0.8 Å off the site, and one Te atom has moved 0.9 Å towards the defect's site.", "With the Fermi level less than 0.45 eV below the conduction-band bottom its energy is below zero, so it would form until it had pushed the Fermi level back.", "The remaining notes are on the crystal's structure and ground state.", "The crystal's relaxation began in space group Pnma with 8 atoms in the primitive cell, and ended within 0.03 Å of the higher symmetry of space group Fm-3m."]}, "run_times": {"this_property": ["Our DFT code, r²SCAN single point, 2 runs (2 atoms): 5 s (5×5×5 k-mesh) and 5 s (8×8×8 k-mesh) on 4 vCPUs (AMD EPYC).", "Our DFT code, r²SCAN single point with band energies, 3 runs (2 atoms): from 5 s (7×7×7 k-mesh, bands at 4 k-points) to 6 s (5×5×5 k-mesh, bands at 13 k-points) on 4 vCPUs (AMD EPYC), summing to 17 s.", "Our DFT code, HSE06 single point with band energies (2 atoms, 6×6×6 k-mesh, bands at 1 k-point): 8 s on 16 vCPUs (AMD EPYC).", "Our DFT code, r²SCAN DFPT Γ-point phonons, permittivity and Born charges with their ground state (2 atoms, 7×7×7 k-mesh, 11×11×11 k-mesh for the density and further k-points of its own for the field's response): 56 s on 4 vCPUs (AMD EPYC).", "Our DFT code, r²SCAN DFPT Γ-point phonons with their ground state (2 atoms, 11×11×11 k-mesh): 16 s on 4 vCPUs (AMD EPYC).", "pydefect, finite-size charge corrections, 6 runs: 1 to 2 s each on 4 vCPUs (AMD EPYC), summing to 11 s.", "Its runs, timed or not, include those on the perfect crystal, and any on an element, but not those behind its hull of competing phases."]}}